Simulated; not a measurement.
{"formula": "Ca2AlVO5", "space_group": "Cm", "property": "electric field gradients and quadrupole couplings", "method": {"name": "r²SCAN+U (U = 1 eV on V)", "program": "dft", "known_error": "In our tests on 74 crystals, none a known magnet or with a U, 83 quadrupole couplings lay typically 10% from the measured ones, but small ones can be far off, and in four salts with nearly degenerate d orbitals Fe's Mössbauer splittings were mostly 1.6 to 3 times too large."}, "notes": ["The gradients are for atoms at rest. Vzz is the tensor's principal value of largest size. A coupling is the size of eQVzz/h, for the isotope's tabulated quadrupole moment Q (Stone, IAEA, INDC(NDS)-0833, 2021). A site's number counts its element's sites in the structure's order.", "The gradients are those of the magnetic state, whose order, uneven filling of the orbitals or slight distortion can give a site a gradient or an asymmetry that the structure's symmetry forbids. Where it makes a site's atoms differ, the largest is given. An NQR line leaves out the hyperfine field of that order, which would split it.", "The remaining notes are on the crystal's structure and ground state.", "In our tests on oxides, the gap in r²SCAN with a U missed measured ones by 0.5 eV on average, and was about as often too wide as too narrow.", "r²SCAN+U can choose the wrong magnetic order, or give one to a crystal that really has none.", "With a U, an order of the d orbitals can distort a crystal far more than it really does."], "caution": "Some of these results are doubtful; see the notes after them.", "structure": {"cell": {"a": 7.719, "b": 14.328, "c": 5.347, "beta": 133.24}, "sites": [["Ca", "4b", 0, 0.1401, 0], ["Ca", "4b", 0.0642, 0.3597, 0.0596], ["Al", "2a", 0.1082, 0, 0.5714], ["Al", "2a", 0.4564, 0, 0.418], ["V", "4b", 0.0321, 0.25, 0.5405], ["O", "2a", 0.1805, 0, 0.3136], ["O", "2a", 0.3828, 0, 0.0157], ["O", "4b", 0.1033, 0.3961, 0.6323], ["O", "4b", 0.2798, 0.2351, 0.536], ["O", "4b", 0.2844, 0.2343, 0.0403], ["O", "4b", 0.4603, 0.3959, 0.4878]], "relaxed_in": "r²SCAN+U (U = 1 eV on V)", "starting_structure": "a calculated one from the Materials Project"}, "values": {"sites": {"Ca1": {"Vzz_1e21_V_per_m2": 2.5, "asymmetry": 0.94, "isotope": "43Ca", "quadrupole_coupling_size_MHz": 2.46, "highest_NQR_line_MHz": 0.477}, "Ca2": {"Vzz_1e21_V_per_m2": 2.42, "asymmetry": 0.96, "isotope": "43Ca", "quadrupole_coupling_size_MHz": 2.39, "highest_NQR_line_MHz": 0.46}, "Al1": {"Vzz_1e21_V_per_m2": -2.52, "asymmetry": 0.17, "Vzz_axis": "along b", "isotope": "27Al", "quadrupole_coupling_size_MHz": 8.93, "highest_NQR_line_MHz": 2.66}, "Al2": {"Vzz_1e21_V_per_m2": -2.44, "asymmetry": 0.26, "Vzz_axis": "along b", "isotope": "27Al", "quadrupole_coupling_size_MHz": 8.64, "highest_NQR_line_MHz": 2.56}, "V": {"Vzz_1e21_V_per_m2": -5.28, "asymmetry": 0.76, "isotope": "51V", "quadrupole_coupling_size_MHz": 6.64, "highest_NQR_line_MHz": 1.33}, "O1": {"Vzz_1e21_V_per_m2": 3.37, "asymmetry": 0.65, "isotope": "17O", "quadrupole_coupling_size_MHz": 2.08, "highest_NQR_line_MHz": 0.584}, "O2": {"Vzz_1e21_V_per_m2": 3.59, "asymmetry": 0.58, "isotope": "17O", "quadrupole_coupling_size_MHz": 2.22, "highest_NQR_line_MHz": 0.63}, "O3": {"Vzz_1e21_V_per_m2": 3.31, "asymmetry": 0.56, "isotope": "17O", "quadrupole_coupling_size_MHz": 2.05, "highest_NQR_line_MHz": 0.583}, "O4": {"Vzz_1e21_V_per_m2": 1.91, "asymmetry": 0.33, "isotope": "17O", "quadrupole_coupling_size_MHz": 1.18, "highest_NQR_line_MHz": 0.348}, "O5": {"Vzz_1e21_V_per_m2": 2.7, "asymmetry": 0.62, "isotope": "17O", "quadrupole_coupling_size_MHz": 1.67, "highest_NQR_line_MHz": 0.472}, "O6": {"Vzz_1e21_V_per_m2": 3.32, "asymmetry": 0.55, "isotope": "17O", "quadrupole_coupling_size_MHz": 2.05, "highest_NQR_line_MHz": 0.585}}}, "ground_state": {"method": "r²SCAN+U", "program": "dft", "energy_above_hull_meV_per_atom": 0, "magnetic_order": "antiferromagnetic"}, "notes_on_the_results": {"notes": ["By Löwdin's projections, Al1's p orbital along the axis of Vzz holds 0.45 electrons, and the two across it 0.42 each on average; Al2's p orbital along the axis of Vzz holds 0.45 electrons, and the two across it 0.42 each on average. These counts move charge from anions to cations, so they compare only between sites with like neighbours, and to about 0.03 electron. In our tests an imbalance of under 0.2 electron followed the gradient poorly.", "Where the asymmetry is near 1, Vzz's sign and axis say little.", "The remaining notes are on the crystal's structure and ground state.", "The crystal's relaxation began in space group Ima2 with 18 atoms in the primitive cell, and didn't keep that symmetry.", "The electrons with a U may settle in several states, and this is the lowest that a search found in this cell."]}, "run_times": {"this_property": ["r²SCAN+U single point with electric field gradients (36 atoms, 128 k-points, spin-polarised): 90 s on 16 vCPUs (AMD EPYC).", "r²SCAN+U single point (36 atoms, 128 k-points, spin-polarised): 78 s on 16 vCPUs (AMD EPYC).", "Together these used 45 vCPU-minutes."]}}